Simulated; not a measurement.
{"formula": "Ca2Pd4AlSn3", "space_group": "P-4m2", "property": "Bader charges", "method": {"name": "r²SCAN, with Bader's analysis of the density", "program": "our DFT code", "known_error": "In our tests on over 100 crystals, our DFT code's and VASP's mean charges of an element differed by 0.01 e in the median, and by about 0.3 e at most, in perchlorates, where our DFT code's match a calculation with all the electrons."}, "notes": ["Sites are numbered by element in the order of the structure's list, and are given only where an element's atoms differ by 0.05 e or more.", "A Bader charge is not an oxidation state: in a salt it's usually smaller, and in an alloy it also counts how the atoms share the space.", "Our own script averages the atoms' charges, and gives any maximum of the density on a bond between two like atoms of a non-metal or metalloid to those atoms.", "Electrons between the atoms, as in an electride, count as an atom's unless the density has a maximum there.", "The values leave out spin–orbit coupling."], "structure": {"cell": {"a": 4.406, "c": 11.025}, "sites": [["Ca", "2g", 0, 0.5, 0.252], ["Pd", "1a", 0, 0, 0], ["Pd", "1b", 0.5, 0.5, 0], ["Pd", "2g", 0, 0.5, 0.6292], ["Al", "1c", 0.5, 0.5, 0.5], ["Sn", "1d", 0, 0, 0.5], ["Sn", "2g", 0, 0.5, 0.867]], "relaxed_in": "r²SCAN", "starting_structure": "a calculated one from the Alexandria database"}, "values": {"mean_charges_e": {"Ca": 1.44, "Pd": -1.16, "Al": 1.34, "Sn": 0.14}, "charges_of_unlike_sites_e": {"Pd1": -0.72, "Pd2": -0.71, "Pd3": -1.61}, "mean_basin_volumes_Å3": {"Ca": 14.8, "Pd": 25.3, "Al": 11.9, "Sn": 23.8}}, "ground_state": {"method": "r²SCAN", "program": "our DFT code", "energy_above_hull_meV_per_atom": 72, "magnetic_order": "none"}, "run_times": {"this_property": ["Our DFT code, r²SCAN single point with Bader charges (10 atoms, 384 k-points): 59 s on 4 vCPUs (Intel Xeon)."]}}